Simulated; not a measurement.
{"formula": "NaBH4", "space_group": "P4_2/nmc", "property": "electric field gradients and quadrupole couplings", "method": {"name": "r²SCAN", "program": "dft", "known_error": "In our tests on 74 crystals, 83 quadrupole couplings of various elements lay typically 10% from the measured ones, and within 25% four times in five, though small ones can be far off."}, "notes": ["The gradients are for atoms at rest. Vzz is the tensor's principal value of largest size. A coupling is the size of eQVzz/h, for the isotope's tabulated quadrupole moment Q (Stone, IAEA, INDC(NDS)-0833, 2021).", "Our tests had no ²H.", "The remaining notes are on the crystal's structure and ground state.", "The gap in r²SCAN is typically 20 to 30% too narrow, by our tests."], "values": {"sites": {"Na": {"Vzz_1e21_V_per_m2": -0.41, "asymmetry": 0.0, "isotope": "23Na", "quadrupole_coupling_size_MHz": 1.03, "highest_NQR_line_MHz": 0.514}, "B": {"Vzz_1e21_V_per_m2": 0.006, "asymmetry": 0.0, "Vzz_axis": "along c", "isotope": "11B", "quadrupole_coupling_size_MHz": 0.0055, "highest_NQR_line_MHz": 0.0028}, "H": {"Vzz_1e21_V_per_m2": 1.8, "asymmetry": 0.01, "isotope": "2H", "quadrupole_coupling_size_MHz": 0.124, "highest_NQR_line_MHz": 0.094}}}, "structure": {"origin_choice": 2, "cell": {"a": 4.294, "c": 5.802}, "sites": [["Na", "2a", 0.75, 0.25, 0.75], ["B", "2b", 0.75, 0.25, 0.25], ["H", "8g", 0.25, 0.5175, 0.6295]], "relaxed_in": "r²SCAN", "starting_structure": "a calculated one from the Materials Project"}, "ground_state": {"method": "r²SCAN", "program": "dft", "energy_above_hull_meV_per_atom": 0, "magnetic_order": "none"}, "notes_on_the_results": {"notes": ["By Löwdin's projections, B's p orbital along the axis of Vzz holds 0.97 electrons, and the two across it 0.97 each on average. These counts move charge from anions to cations, so they compare only between sites with like neighbours, and to about 0.03 electron. In our tests an imbalance of under 0.2 electron followed the gradient poorly."]}, "run_times": {"this_property": ["r²SCAN single point with electric field gradients (12 atoms, 360 k-points): 4 s on 4 vCPUs (AMD EPYC).", "r²SCAN single point (12 atoms, 360 k-points): 5 s on 4 vCPUs (AMD EPYC).", "Together these used 36 vCPU-seconds."]}}